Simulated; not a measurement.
{"formula": "Cu2GaAlSe2S2", "space_group": "C2", "property": "point defect", "of": {"defect": "Ga vacancy"}, "method": {"name": "HSE06 supercell at one k-point, with the atoms held where r²SCAN left them after a search in PBEsol, and corrected for its size", "program": "VASP 6.6.1, with our DFT code for the band gap and the permittivities, and pydefect 0.10.1 for the correction"}, "notes": ["Charges from +1 to −3 were calculated, in a supercell of 48 atoms whose images lie 10.2 Å apart. There, at one mean-value k-point, away from Γ, VASP relaxed 31 defect structures with PBEsol, and then, with r²SCAN, the best at each charge that the defect held. A relaxation stops, often at its first step in the second functional, once it is predicted to gain under 4 meV more in the first or 8 meV in the second, and that gain is counted. One that runs out of steps may have up to 50 meV left. The size correction (after Kumagai and Oba) uses a static permittivity of 9.2 to 9.9 by axis.", "Each charge's spin was chosen at a k-point that splits degenerate levels, and in PBEsol unless another came close there, so a higher one may be the true one.", "The remaining notes are on the crystal's structure and ground state.", "r²SCAN puts Cu's and Ag's filled d levels too high, so such a compound's gap is typically 0.6 to 1.1 eV too narrow, and can close."], "caution": "Some of these results are doubtful; see the notes after them.", "structure": {"cell": {"a": 7.705, "b": 10.788, "c": 5.462, "beta": 135.1}, "sites": [["Cu", "2a", 0, 0, 0], ["Cu", "2b", 0, 0.2795, 0.5], ["Ga", "2a", 0, 0.5131, 0], ["Al", "2b", 0, 0.7711, 0.5], ["Se", "4c", 0.2442, 0.1417, 0.9971], ["S", "4c", 0.249, 0.8897, 0.5072]], "relaxed_in": "r²SCAN", "starting_structure": "a calculated one from the Materials Project"}, "values": {"host_band_gap_eV": 2.17, "stable_charges": [0, -1, -2, -3], "transition_levels": [{"charges": "0/-1", "above_valence_band_eV": 0.11, "below_conduction_band_eV": 2.06}, {"charges": "-1/-2", "above_valence_band_eV": null, "below_conduction_band_eV": null}, {"charges": "-2/-3", "above_valence_band_eV": null, "below_conduction_band_eV": null}]}, "ground_state": {"method": "r²SCAN", "program": "our DFT code", "energy_above_hull_meV_per_atom": 30, "magnetic_order": "none"}, "notes_on_the_results": {"notes": ["VASP then ran HSE06 on five of the defect's structures and on the perfect cell, with the atoms held. Those are the states that were stable in r²SCAN or might become so, and the hybrid hasn't tested any other charge. The valence-band top is the perfect cell's highest level, moved by r²SCAN's step from its k-point to the true top, and the gap of 2.2 eV is HSE06's by our DFT code.", "A carrier is widely spread in the hybrid. In so small a cell its exchange with itself and the size correction then make its level too deep, so that isn't settled. In our tests such acceptors came out 0.15 to 0.35 eV deeper than measured.", "A charge of +1 isn't counted, since its last carriers are probably the band's own, which only so small a cell holds near the defect.", "As the Fermi level rises through the gap, the defect's charge seems to go from +1 to 0, then −1, then −2, then −3. (+1/0) isn't settled, and came out 0.02 eV above the valence-band top and 2.15 eV below the conduction-band bottom. (0/−1) lies 0.11 eV above the valence-band top and 2.06 eV below the conduction-band bottom. (−1/−2) isn't settled, and came out 0.93 eV above the valence-band top and 1.25 eV below the conduction-band bottom. (−2/−3) isn't settled, and came out 1.35 eV above the valence-band top and 0.82 eV below the conduction-band bottom.", "Counting from the valence-band top, the study from r²SCAN's energies, in the same gap, has (0/−1) at 0.25 eV; (−1/−2) at 0.57 eV; (−2/−3) at 1.02 eV. Not all of that study's levels are settled.", "At a charge of −3, its 2 nearest S (at first 2.32 Å away) move by under 0.05 Å on average, and its 2 nearest Se (at first 2.40 Å away) move about 0.15 Å inwards. At a charge of −2, with one unpaired electron and 37% of the atoms' spin on two Se, its 2 nearest S (at first 2.32 Å away) move by under 0.05 Å on average, and its 2 nearest Se (at first 2.40 Å away) move about 0.15 Å inwards. At a charge of −1, with two unpaired electrons and 50% of the atoms' spin on two Se, one S and two Cu, its 2 nearest S (at first 2.32 Å away) move by under 0.05 Å on average, and its 2 nearest Se (at first 2.40 Å away) move about 0.2 Å inwards. At a charge of 0, with one unpaired electron and 46% of the atoms' spin on two Se, its 2 nearest S (at first 2.32 Å away) move about 0.5 Å inwards, and its 2 nearest Se (at first 2.40 Å away) move about 0.15 Å inwards, and two S have formed a bond of 2.18 Å. At a charge of +1, its 2 nearest S (at first 2.32 Å away) move about 0.5 Å inwards, and its 2 nearest Se (at first 2.40 Å away) move about 0.15 Å inwards, and two S have formed a bond of 2.18 Å.", "At a charge of +1, −1 and −2 a carrier has a wide orbital, which in so small a cell gains up to 0.14 eV too much by exchange with itself, so it may be bound that much less.", "At a charge of +1 at least one starting structure didn't settle, or rearranged the whole cell, and is left out. At a charge of −1 or above, the vacancy's holes can bond the anions around it in many ways. So further starting structures brought those anions together, or moved one towards the empty site. The most promising new structures, if any, were also relaxed in r²SCAN, and count where it finds them clearly lower. A still lower one isn't ruled out.", "In r²SCAN another spin lay about as low at a charge of −1. The hybrid wasn't run with that spin, so such a charge may be more stable than it seems here."], "on_the_method": {"known_error": "This sort of defect wasn't checked systematically, but donors' levels deeper than 0.1 eV were 0.3 eV from measured ones on average, and anion vacancies' 0.5 eV."}}, "run_times": {"this_property": ["Our DFT code, r²SCAN single point (8 atoms, 75 k-points): 11 s on 4 vCPUs (Intel Xeon 6975P-C).", "Our DFT code, HSE06 single point with band energies (8 atoms, 112 k-points, bands at 3 k-points): 2.0 min on 16 vCPUs (AMD EPYC).", "Our DFT code, r²SCAN single point with band energies (8 atoms, 128 k-points, bands at 4 k-points): 14 s on 4 vCPUs (AMD EPYC).", "Our DFT code, r²SCAN DFPT Γ-point phonons, permittivity and Born charges with their ground state (8 atoms, 128 k-points, further k-points of its own for the field's response): 93 s on 16 vCPUs (AMD EPYC).", "pydefect, finite-size charge corrections, 38 runs: 2 to 3 s each on 4 vCPUs (AMD EPYC), summing to 88 s.", "Its runs, timed or not, include those on the perfect crystal, and the semilocal search for the defect's structures."]}}